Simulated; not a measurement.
{"formula": "ZnCr2O(PO4)2", "space_group": "Pnma", "property": "effective masses", "method": {"name": "r²SCAN+U without spin–orbit coupling or phonons, as the bare bands' conductivity masses, averaged over each edge's carriers at 300 K", "program": "The DFT code and BoltzTraP2 26.3.1"}, "notes": ["A carrier's mass is the harmonic mean over directions.", "The distance to the next band is the least at one k-point, among the states within 0.1 eV of the edge.", "A density-of-states mass is that of one band with both spins which would hold as many carriers.", "The moments are held in their order, which a real crystal may have lost at 300 K. Another order, even of nearly the same energy, can halve or double a heavy mass.", "Values are capped at 50 mₑ. A heavier mass is only rough, and the interpolation's noise can make it far too light.", "These masses can depend strongly on the U, and with the same U two codes differed by a quarter in one of our tests. Real carriers in such a crystal may hop as small polarons, which are left out.", "Coordinates of k are in the reciprocal axes of the conventional cell.", "The remaining notes are on the crystal's structure and ground state.", "In our tests on oxides, the gap in r²SCAN with a U missed measured ones by 0.5 eV on average, and was about as often too wide as too narrow.", "r²SCAN+U can choose the wrong magnetic order, or give one to a crystal that really has none."], "caution": "Some of these results are doubtful; see the notes after them.", "values": {"electron_mass_mₑ": 12, "electron_masses_by_direction_mₑ": {"along b": 6.6, "along a": 15, "along c": 37}, "electron_density_of_states_mass_mₑ": 7.5, "effective_density_of_conduction_states_at_300_K_per_cm3": 5.2e+20, "conduction_bottom_at": "near k = (0, 0, 0.33)", "distance_to_the_next_conduction_band_of_its_spin_eV": 0.0, "distance_to_the_conduction_bottom_of_the_other_spin_eV": 0.5, "hole_mass_mₑ": 8.7, "hole_masses_by_direction_mₑ": {"along b": 3.0, "along c": "over 50", "along a": "over 50"}, "hole_density_of_states_mass_mₑ": 8.0, "effective_density_of_valence_states_at_300_K_per_cm3": 5.7e+20, "valence_top_at": "zone-boundary point k = (0.5, 0, 0.5)", "distance_to_the_next_valence_band_of_its_spin_eV": 0.0, "distance_to_the_valence_top_of_the_other_spin_eV": 1.59}, "structure": {"cell": {"a": 13.913, "b": 6.192, "c": 7.206}, "sites": [["Zn", "4c", 0.2195, 0.25, 0.0669], ["Cr", "4a", 0, 0, 0], ["Cr", "4c", 0.1234, 0.25, 0.6413], ["P", "4c", 0.3081, 0.25, 0.6124], ["P", "4c", 0.4261, 0.25, 0.1343], ["O", "4c", 0.0034, 0.25, 0.5085], ["O", "4c", 0.0549, 0.25, 0.8705], ["O", "4c", 0.2354, 0.25, 0.4533], ["O", "4c", 0.2452, 0.25, 0.7906], ["O", "4c", 0.4724, 0.25, 0.3316], ["O", "8d", 0.132, 0.5379, 0.1109], ["O", "8d", 0.1442, 0.5606, 0.6217]], "relaxed_in": "r²SCAN+U (U = 1 eV on Cr)", "starting_structure": "a calculated one from the Materials Project"}, "ground_state": {"method": "r²SCAN+U", "program": "dft", "energy_above_hull_meV_per_atom": 49, "magnetic_order": "ferromagnetic", "kind_of_order_is_decided_in_this_method": false}, "notes_on_the_results": {"notes": ["The valence band comes within 0.02 eV of its top at a point near k = (0, 0, 0.33) too.", "Holes, whose edge lies at the zone-boundary point k = (0.5, 0, 0.5): 3.02 mₑ along b, 79 along c and over 1800 along a, with a harmonic mean of 8.72. Their band comes within 0.02 eV of that edge at a point near k = (0, 0, 0.33), where the gap counts as direct. Their density-of-states mass, that of one band with both spins which would hold as many carriers as all their valleys do, is 8.02 mₑ. Two bands of one spin meet at the edge, to within 5 meV. The other spin's edge lies about 1.59 eV lower.", "HSE06 puts the conduction bottom at Γ, so the electrons' masses may differ from these.", "The gap of these bands, 2.35 eV, is well under HSE06's, 3.93, but HSE06 can overstate the gaps of such compounds, so either may be the nearer.", "The remaining notes are on the crystal's structure and ground state.", "The magnetic order is undecided, since the lowest states are too close to rank with confidence."], "on_the_method": {"known_error": "We have no test on magnets or on bands as narrow as its electrons' and holes', whose masses depend strongly on the functional and the U, and whose real carriers often hop as small polarons."}}, "run_times": {"this_property": ["r²SCAN+U single point with band energies, 8 runs (56 atoms, 64 k-points, spin-polarised): from 59 s (bands at 1 k-point) to 6.2 min (bands at 160 k-points) on 16 vCPUs, summing to 30 min.", "BoltzTraP2, band interpolation and Boltzmann transport (56 atoms, 12 bands, 220 irreducible k-points): 3 s on 4 vCPUs (AMD EPYC).", "Together these used 8.1 vCPU-hours."]}}